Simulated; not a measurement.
{"formula": "Y3ZnAl3", "space_group": "C2/m", "property": "Bader charges", "method": {"name": "r²SCAN, with Bader's analysis of the density", "program": "our DFT code", "known_error": "In our tests on over 100 crystals, our DFT code's and VASP's mean charges of an element differed by 0.01 e in the median, and by about 0.3 e at most, in perchlorates, where our DFT code's match a calculation with all the electrons."}, "notes": ["Sites are numbered by element in the order of the structure's list, and are given only where an element's atoms differ by 0.05 e or more.", "A Bader charge is not an oxidation state: in a salt it's usually smaller, and in an alloy it also counts how the atoms share the space.", "Our own script averages the atoms' charges, and gives any maximum of the density on a bond between two like atoms of a non-metal or metalloid to those atoms.", "Electrons between the atoms, as in an electride, count as an atom's unless the density has a maximum there."], "caution": "The crystal's structure or ground state is in some doubt; see the notes after the results.", "structure": {"cell": {"a": 10.856, "b": 4.432, "c": 14.402, "beta": 110.04}, "sites": [["Y", "4i", 0.037, 0, 0.3824], ["Y", "4i", 0.1018, 0, 0.9209], ["Y", "4i", 0.2437, 0, 0.2236], ["Zn", "4i", 0.2529, 0, 0.6059], ["Al", "4i", 0.3668, 0, 0.4565], ["Al", "4i", 0.3914, 0, 0.9244], ["Al", "4i", 0.46, 0, 0.7648]], "relaxed_in": "r²SCAN", "starting_structure": "a calculated one from the Alexandria database"}, "values": {"mean_charges_e": {"Y": 1.5, "Zn": -1.48, "Al": -1.01}, "charges_of_unlike_sites_e": {"Al1": -0.23, "Al2": -1.55, "Al3": -1.26}, "mean_basin_volumes_Å3": {"Y": 18.3, "Zn": 25.5, "Al": 27.5}}, "ground_state": {"method": "r²SCAN", "program": "our DFT code", "energy_above_hull_meV_per_atom": 6, "magnetic_order": "ferromagnetic"}, "notes_on_the_results": {"notes": ["The remaining notes are on the crystal's structure and ground state.", "DFT often gives a metal weak moments that the real one lacks, so this one's may not be real."]}, "run_times": {"this_property": ["Our DFT code, r²SCAN single point with Bader charges (14 atoms, 288 k-points, spin-polarised): 45 s on 16 vCPUs (AMD EPYC)."]}}